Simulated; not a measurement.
{"formula": "Na5AgAs2", "space_group": "P6_3/mmc", "property": "band gap", "method": {"name": "HSE06, without phonons or spin–orbit coupling, but for the values that name the coupling", "program": "dft", "known_error": "In our tests on 80 compounds of Cu or Ag, HSE06 missed the measured gap by 0.35 eV on average, and was usually too narrow."}, "values": {"band_gap_eV": 0.9, "gap_type": "direct", "valence_top_at": "Γ", "conduction_bottom_at": "Γ", "least_direct_gap_eV": 0.9, "band_gap_with_spin_orbit_eV": 0.82}, "structure": {"cell": {"a": 5.061, "c": 17.833}, "sites": [["Na", "2c", "1/3", "2/3", 0.25], ["Na", "4e", 0, 0, 0.1353], ["Na", "4f", "1/3", "2/3", 0.0521], ["Ag", "2d", "1/3", "2/3", 0.75], ["As", "4f", "1/3", "2/3", 0.6121]], "relaxed_in": "r²SCAN+rVV10", "starting_structure": "a calculated one from the Alexandria database"}, "ground_state": {"method": "r²SCAN+rVV10", "program": "dft", "energy_above_hull_meV_per_atom": 34, "band_gap_eV": 0.72, "magnetic_order": "none"}, "notes_on_the_results": {"notes": ["The gap with spin–orbit coupling is HSE06's, less the 0.08 eV that the coupling takes from the gap in r²SCAN on this structure."]}, "run_times": {"this_property": ["HSE06 single point with band energies (16 atoms, 54 k-points, bands at 2 k-points): 65 s on 16 vCPUs (Intel Xeon).", "r²SCAN single point, 2 runs (16 atoms): 20 s (50 k-points) and 33 s (192 k-points) on 4 vCPUs (Intel Xeon).", "r²SCAN single point with band energies (16 atoms, 72 k-points, bands at 56 k-points): 13 s on 16 vCPUs (Intel Xeon).", "r²SCAN single point with band energies (16 atoms, 72 k-points, bands at 3 k-points): 24 s on 4 vCPUs (Intel Xeon).", "r²SCAN+SOC single point with band energies (16 atoms, 54 k-points, with a search for the band edges over many further k-points): 23 s on 16 vCPUs (Intel Xeon).", "Together these used 32 vCPU-minutes.", "Of these, the runs added for a study of the band edges with spin–orbit coupling (methods run: r²SCAN, r²SCAN+SOC) used 15 vCPU-minutes.", "A calculation may also rest on runs that weren't added for it."]}}